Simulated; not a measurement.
{"formula": "CaMg7Cu5", "space_group": "Imm2", "property": "orbital make-up of the electronic states", "method": {"name": "r²SCAN, with Löwdin's projections of the states", "program": "our DFT code", "known_error": "In our tests on 61 crystals, our DFT code and VASP agreed within 0.05 eV on a centre and 1 point on a share nine times in ten, but another choice of orbitals often changes a share by 10 to 60% of itself, and typically moves a centre by 0.1 eV, or by 0.3 for an early metal's d and 0.7 for a metal's p."}, "notes": ["Our DFT code projects the states on free atoms' orbitals, made orthogonal by Löwdin's method, and our own script averages over energy, so counts and shares are approximate.", "A shell's centre is the mean energy of the middle 80% of its filled states, over all its element's atoms, and its marks are the means around their 10% and 90% points. Its count includes its share of the bonds, so a formally empty shell has one too.", "Energies are from the Fermi level, and states are counted down to −12 eV. A shell may have gaps between its marks, so its centre is a mean and needn't be a level. Weight in a distant band can pull a mark far out, and the centre too.", "Densities of states are of both spins, and are converged to about 5%, except beside narrow peaks and in dips. Those at the Fermi level are averaged over about 0.1 eV, so beside a steep edge they take in its tail.", "The empty d shell of Ca is projected on for the shares, and not for the counts.", "The d shell of Ca is wide enough to take in part of the neighbours' states, so its weight at the Fermi level can be too high."], "caution": "Some of these results are doubtful; see the notes after them.", "structure": {"cell": {"a": 5.286, "b": 9.313, "c": 9.364}, "sites": [["Ca", "2a", 0, 0, 0], ["Mg", "2a", 0, 0, 0.3271], ["Mg", "2a", 0, 0, 0.6455], ["Mg", "2b", 0, 0.5, 0.2569], ["Mg", "4d", 0, 0.2951, 0.491], ["Mg", "4d", 0, 0.3449, 0.9701], ["Cu", "2b", 0, 0.5, 0.7093], ["Cu", "8e", 0.2478, 0.2441, 0.2322]], "relaxed_in": "r²SCAN", "starting_structure": "a calculated one from the Alexandria database"}, "values": {"filled_shells": {"Cu 3d": {"electrons_per_atom": 9.8, "centre_eV": -3.06, "lower_mark_eV": -3.8, "upper_mark_eV": -2.3}}, "states_at_the_fermi_level_per_eV_per_atom": 0.38, "mean_states_per_eV_per_atom_in_ranges_from_the_fermi_level": {"−1.5 to 0 eV": 0.39, "−0.3 to 0 eV": 0.42, "0 to 0.3 eV": 0.39, "0 to 1.5 eV": 0.35}, "shares_at_the_fermi_level_percent": {"Ca 3d": 15, "Cu 3d": 7, "the rest": 79}, "states_at_the_fermi_level_per_eV_per_atom_of_its_element": {"Ca 3d": 0.73, "Cu 3d": 0.065}}, "ground_state": {"method": "r²SCAN", "program": "our DFT code", "energy_above_hull_meV_per_atom": 50, "magnetic_order": "none"}, "notes_on_the_results": {"notes": ["Within 1.5 eV of the Fermi level the density of states, per eV and atom and averaged over about 0.1 eV, is highest (0.46) at +0.55 eV. Within 1.5 eV of the Fermi level it is lowest (0.25) at +1.15 eV.", "The rest of the states lies in shells that aren't named, such as most elements' outer s, or in no orbital, as between the atoms. At the Fermi level it is so large that the named shells are a poor description. Most metals' empty p shells aren't projected on, so their neighbours' counts and shares take in part of that weight."]}, "run_times": {"this_property": ["Our DFT code, r²SCAN single point with density of states, 2 runs (13 atoms, 8×8×8 k-mesh, 14×14×14 k-mesh for the density of states): 1.9 min each on 16 vCPUs (AMD EPYC).", "Of these, the runs added for the analysis of the shells (methods run: r²SCAN) used 31 vCPU-minutes.", "Of these, the runs added for the analysis of the Fermi level (methods run: r²SCAN) used 31 vCPU-minutes.", "A calculation may also rest on runs that weren't added for it."]}}